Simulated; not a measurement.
{"title": "H• breaking the Si–Ge dimer bond of (*Ge)₂(*GeH)SiH, from the Si side, on Si(100)-(2×1), with one H on each dimer atom", "sort": "a radical's attack on a dimer bond", "process": "chemical etching, by neutral molecules or atoms in a vacuum, with no ions, light or solvent", "equation": "(*Ge)₂(*GeH)SiH + H(g) → (*Ge)₂SiH₂ + *GeH•", "notation": "A star marks an atom that is bound to the rest of the solid, a dot a dangling bond, and (g) one molecule or atom in the gas.", "surface": "Si(100)-(2×1), with one H on each dimer atom. Ge took the place of three of the Si atoms that bind the reacting atom to the solid.", "molecules": ["H, hydrogen atom"], "series": [{"series": "A radical breaks one of a surface atom's bonds (the etchant: H; the surface: Si(100)-(2×1), with one H on each dimer atom; the site: 1; the atom's end groups: H; the atom's bonds to the solid: 3; the atom that the radical attacks: the reacting one; the atom's replaced neighbours: 3 Ge; the kind of bond: one to the solid)", "what_changes": "the bond", "here": "to *GeH (a dimer bond)"}, {"series": "A radical breaks one of a surface atom's bonds (the etchant: H; the surface: Si(100)-(2×1), with one H on each dimer atom; the site: 1; the atom's end groups: H; the atom's bonds to the solid: 3; the atom that the radical attacks: the reacting one; the kind of bond: one to the solid)", "what_changes": "the atom's replaced neighbours, and where an atom has unlike bonds the one that breaks", "here": "3 Ge, bond to *GeH (a dimer bond)"}], "method": {"slab": "The slab was cut from the bulk crystal, with 7 atomic layers and an H-capped back. The lowest 2 layers and their H are held. For this record DFT relaxed all but the 32 held atoms of the slab's 80 (Ge₃Si₅₃H₂₄), in a periodic cell of 10.87 by 10.87 Å at 90° (1.18 nm²) that is 25 Å high.", "dft": "Plane-wave PAW DFT, with a cutoff of 510 eV (around which the plane waves fade out), a 2×2 mesh of k-points shifted from Γ by 0.5 and 0.5 of a step, Gaussian smearing of 0.01 eV and a dipole correction. Each gas is one molecule in a box, at the same cutoff. Structures were converged on r²SCAN+rVV10's own forces, to 0.03 eV/Å unless a doubt says otherwise, by our optimiser, in which a learned potential only chooses the next point. Each energy is then a single point with a search for lower electronic states, magnetic ones included. The values in HSE06-D3(BJ), rev-vdW-DF2 and RPBE are such single points on r²SCAN+rVV10's structures, and not those methods' own minima or saddles. RPBE has no dispersion term, so can put a state that dispersion binds, as it does a large adsorbed molecule, far too high.", "search": "Paths were searched with the potential PET-MAD (PET-MAD-S 1.6, learned from r²SCAN without spin), with D3(BJ) added. From 1 choice of reacting atoms it relaxed 80 poses with the bonds half made, tried to climb from 7 of them to saddles, and drove the bonds from 10 other starts, and found 5 paths, repeats included. The lowest paths, if any, were then tried in DFT. A lower path, or another reaction altogether, may exist. Any barrier between the gas and the path's start wasn't searched for in DFT. Beside those counts, a second search from 26 new starts, with another learned potential, offered DFT no further path. Paths that begin after some other reaction were refused. The lowest product was also sought by a second search, from new starts. Products with no other broken bond were also sought from every side of the bond. The searches for paths gave DFT none of this step. In a further try DFT led the etchant to the bond along 5 open lines, which PET-MAD had helped to choose. On a line, one of the etchant's atoms was held near points 0.2 Å apart while the rest relaxed roughly, and was then let go. Saddles were sought freely from the humps of any line that ended as asked. Of 5 starts, 3 gave the step's new bonds with no other change, and 2 took the etchant to another atom or bond. The path that is given came from that try.", "clusters": "A value “on a cluster” is the slab's in HSE06-D3(BJ), plus the named method's less HSE06-D3(BJ)'s on H15Ge3Si6, which is cut from each structure around the reacting atoms, with H on its 12 cut bonds. A gas is its own cluster. Those runs are the DFT code's, all-electron and scalar-relativistic, with the functionals in x2c-TZVPPall with added diffuse functions, and with no counterpoise correction. CCSD(T) is on restricted Hartree–Fock orbitals, with a frozen core and frozen natural orbitals, in x2c-TZVPPall, and MP2 adds the step to x2c-QZVPPall with diffuse functions, without extrapolating. Whatever the cluster leaves out, such as most of a molecule's binding by dispersion, stays the hybrid's. As a test of the cut, the change from r²SCAN+rVV10 to HSE06-D3(BJ) in the reaction energy differs by 0.02 eV between cluster and slab, or 2% of that value.", "zero_point_terms": "They are harmonic, from the vibrations of 9 atoms at and around the reacting bonds, with all the others held.", "warnings": "The optimiser's points go through the program's interface for dynamics, which can warn of a trajectory's energy whenever the search jumps to an unrelated structure. A real change of electronic state at a given structure shows against its single point, and is then listed as a doubt."}, "known_errors": ["For five abstractions of H from silanes and germane by H or Br atoms in the gas, whose measured activation energies are 0.03 to 0.22 eV, r²SCAN+rVV10 and HSE06-D3(BJ) gave no barrier, and CCSD(T) on r²SCAN+rVV10's paths was 67% too low, so all missed our mark. The highest step of one atom's removal didn't predict the measured activation energies of eight whole etches of Si and SiO₂, and missed our mark. Three of those, all by halogens or their atoms, had a stage for which no path to a stable product was found, and the other five were off by 0.8 eV on average (about 80%).", "In a random 44 steps with a whole barrier, a harder search from another seed moved that by a mean 0.04 eV (3%), and lowered no highest saddle by over 0.05 eV, but in two it found only a barrier 0.3 or 0.5 eV (5 or 48%) higher. Of eight with a partial or stray path, it lowered one by 1.05 eV (75% of those barriers' mean). Of 11 with no barrier, it gave a saddle in one. ", "Energies are electronic ones, extrapolated to no smearing, with no zero-point, thermal or entropy terms and no spin–orbit coupling. They hold for this slab and coverage, and the slab's size wasn't varied for this case."], "doubts": ["Semilocal DFT spreads an unpaired electron too widely, which usually lowers a radical's barriers, and can remove them.", "This is the flat monohydride, whereas a wafer that was last cleaned in HF is rougher and richer in H."], "reacting_bonds": {"mechanism_searched": "The radical binds to the reacting Si atom, and the bond parts. An attack on the bond's other atom is another step.", "site_and_mechanism": "directly", "bonds_to_form": ["Si49–H81"], "bonds_to_break": ["Si49–Ge52"]}, "outcome": "No barrier was found along this path. DFT followed it to the reacted state. It starts 0.05 eV below the reactants apart, with the gas's nearest atom 2.4 Å from one of the surface's. The etchant was led in along one line, and was let go 1.8 Å from the atom at which it was aimed. From any point to a later one the energy rose by no more than 0.01 eV. A free etchant may well be drawn to another atom first.", "values": [{"quantity": "barrier from the path's start to its end", "definition": "No saddle was found, in r²SCAN+rVV10. The other methods didn't test that.", "eV": {"r²SCAN+rVV10": 0.0}}, {"quantity": "reaction energy", "definition": "The energy of the path's end less that of the reactants apart. It's negative where the step releases energy. The product is the minimum in which this path ends, and may not be the lowest.", "eV": {"r²SCAN+rVV10": -1.44, "CCSD(T) on a cluster": -1.41, "HSE06-D3(BJ)": -1.37, "rev-vdW-DF2": -1.52, "RPBE": -1.26, "ωB97M-V on a cluster": -1.49}, "agreement": "The slab's 3 methods with dispersion agree on the sign, and span 0.15 eV, or 10% of r²SCAN+rVV10's value. RPBE, without dispersion, has the same sign as r²SCAN+rVV10.", "zero_point_term_to_add_eV": {"r²SCAN+rVV10": 0.18}}], "notes": ["A separate search over sites and conformers found no product of this equation alone that lies more than 0.05 eV below this path's."], "states": {"about": "All of these are r²SCAN+rVV10's, unless a key names another method. An atom's number is its place in the cell, and a bonded neighbour is any atom within about 1.3 times the sum of the covalent radii, which at a saddle can be a mere contact. Energies count from the surface before the step, with any arriving gas far away. Stiff vibrations are the harmonic ones above 1300 cm⁻¹, of the atoms around the reacting bonds alone. Bader's charges are left out where their basins were doubtful, and on a slab with covalent bonds between like atoms, where their signs can mislead. Löwdin's are on another scale, and are too positive by the electrons that their orbitals miss, as their mean shows. Atoms' moments are Hirshfeld's. A slab's gap and edges are those of the whole thin slab at its k-points, surface states and underside included, so they aren't the material's own. Those points omit Γ, so they can overstate even the slab's gap, and serve only to compare states. The dipole is the whole cell's, and is positive where its positive end is on top.", "in_order": [{"state": "the surface before the step", "is": "a minimum", "lengths_Å": {"Si49–Ge52": 2.44}, "stiff_vibrations_per_cm": [2065, 2163], "bonded_neighbours_Å": {"Si49": "H73 1.49, Ge48 2.38, Ge41 2.38, Ge52 2.44", "Ge52": "H76 1.54, Si43 2.39, Si44 2.39, Si49 2.44"}, "loewdin_charges_e": {"Si49": 0.23, "Ge52": 0.02, "mean of all atoms": 0.04}, "gap_eV": {"r²SCAN+rVV10": 1.69, "HSE06-D3(BJ)": 2.12}, "band_edges_from_the_vacuum_eV": {"r²SCAN+rVV10": {"highest_filled": -5.19, "lowest_empty": -3.5}, "HSE06-D3(BJ)": {"highest_filled": -5.43, "lowest_empty": -3.31}}, "dipole_e_Å": 0.04}, {"state": "the arriving gas", "is": "an atom of H", "bonded_neighbours_Å": {"H81": "none"}, "loewdin_charges_e": {"H81": 0.0, "mean of all atoms": 0.0}, "moments_muB": {"molecule": 1.0, "H81": 1.0}}, {"state": "the path's start", "is": "no minimum, but the outer end of the line along which the etchant was led", "energy_eV": -0.05, "lengths_Å": {"Si49–H81": 3.78, "Si49–Ge52": 2.44}}, {"state": "the path's end", "is": "a minimum", "energy_eV": -1.44, "lengths_Å": {"Si49–H81": 1.49, "Si49–Ge52": 3.9}, "stiff_vibrations_per_cm": [2025, 2159, 2176], "bonded_neighbours_Å": {"Si49": "H73 1.49, H81 1.49, Ge41 2.38, Ge48 2.38", "Ge52": "H76 1.54, Si43 2.37, Si44 2.37", "H81": "Si49 1.49"}, "loewdin_charges_e": {"Si49": 0.33, "Ge52": 0.03, "H81": -0.07, "mean of all atoms": 0.04}, "moments_muB": {"cell": 1.0, "Ge52": 0.59}, "gap_eV": {"r²SCAN+rVV10": 1.2, "HSE06-D3(BJ)": 1.58}, "dipole_e_Å": 0.04}]}, "structures": {"about": "Positions in Å of the reacting groups and the atoms that hold them, with the vacuum along +z. The minima and saddles are r²SCAN+rVV10's. The slab is periodic in its plane, so two bonded atoms may be printed a cell apart.", "the path's start": "Ge41 4.15 6.74 13.76; Si43 3.99 1.41 13.73; Si44 6.74 4.16 13.73; Ge48 1.42 4.00 13.76; Si49 3.22 4.93 15.01; Ge52 4.95 3.20 14.99; H73 2.85 5.30 16.40; H76 5.36 2.79 16.41; H81 1.43 6.70 17.83", "the path's end": "Ge41 4.12 6.76 13.77; Si43 4.01 1.37 13.73; Si44 6.79 4.15 13.73; Ge48 1.39 4.03 13.77; Si49 2.66 5.49 15.15; Ge52 5.42 2.74 15.05; H73 3.39 4.77 16.23; H76 6.26 1.90 16.03; H81 1.71 6.44 15.80"}, "run_times": ["r²SCAN+rVV10 relaxation, with the learned potential PET-MAD choosing the steps, 5 runs (80 to 81 atoms): 27 to 341 s each on 16 vCPUs (AMD EPYC, Intel Xeon).", "r²SCAN+rVV10 single point, with a search for lower electronic states, 9 runs (80 to 81 atoms): 71 to 181 s each on 16 vCPUs (AMD EPYC, Intel Xeon).", "search for the step's paths with the learned potential PET-MAD and D3(BJ), 2 runs (81 atoms): 383 to 474 s each on 16 vCPUs (AMD EPYC, Intel Xeon).", "starts for a second search with the learned potential PET-MAD and D3(BJ), 2 runs (81 atoms): 109 to 164 s each on 8 vCPUs (AMD EPYC).", "searches for saddles and their ends with a learned potential, and not DFT, 2 runs (81 atoms): 20 to 46 s each on one shared H100.", "r²SCAN+rVV10 relaxation of a molecule in the DFT code, with the learned potential PET-MAD choosing the steps (1 atoms): 36 s on 8 vCPUs (AMD EPYC).", "r²SCAN+rVV10 single point of a molecule in the DFT code, with a search for lower electronic states (1 atoms): 39 s on 8 vCPUs (AMD EPYC).", "r²SCAN+rVV10 search for saddles and their ends in the DFT code, with the learned potential PET-MAD choosing the steps, 2 runs (81 atoms): 309 to 1,485 s each on 16 vCPUs (AMD EPYC, Intel Xeon).", "search for the lowest product with the learned potential PET-MAD and D3(BJ) (81 atoms): 189 s on 16 vCPUs (AMD EPYC).", "rev-vdW-DF2 single point of a molecule in the DFT code, with a search for lower electronic states (1 atoms): 11 s on 8 vCPUs (AMD EPYC).", "RPBE single point of a molecule in the DFT code, with a search for lower electronic states (1 atoms): 8 s on 8 vCPUs (AMD EPYC).", "HSE06-D3(BJ) single point of a molecule in the DFT code, with a search for lower electronic states (1 atoms): 8 s on 8 vCPUs (AMD EPYC).", "rev-vdW-DF2 single point, with a search for lower electronic states, 4 runs (80 to 81 atoms): 41 to 73 s each on 16 vCPUs (AMD EPYC, Intel Xeon).", "RPBE single point, with a search for lower electronic states, 4 runs (80 to 81 atoms): 43 to 59 s each on 16 vCPUs (AMD EPYC, Intel Xeon).", "HSE06-D3(BJ) single point, with a search for lower electronic states, 3 runs (80 to 81 atoms): 12 s each on one H200.", "r²SCAN+rVV10 force constants by finite differences in the DFT code, 5 runs (80 to 81 atoms): 191 to 1,294 s each on 16 vCPUs (AMD EPYC, Intel Xeon).", "r²SCAN+rVV10 force constants by finite differences in the DFT code (1 atoms): 29 s on 8 vCPUs (AMD EPYC).", "single points of a molecule or a capped cluster in HSE06-D3(BJ), ωB97M-V, r²SCAN+rVV10, in a triple-zeta basis, in the DFT code, 5 runs (1 to 26 atoms): 4 to 103 s each on 8 vCPUs (AMD EPYC, Intel Xeon).", "CCSD(T) of a molecule or a capped cluster in a triple-zeta basis, with MP2 in a quadruple-zeta one, in the DFT code, 4 runs (23 to 26 atoms): 108 to 514 s each on 32 vCPUs (AMD EPYC, Intel Xeon).", "CCSD(T) of a molecule or a capped cluster in a triple-zeta basis, with MP2 in a quadruple-zeta one, in the DFT code (1 atoms): 3 s on 8 vCPUs (AMD EPYC).", "search for open lines to the bond with the learned potential PET-MAD and D3(BJ) (81 atoms): 159 s on 16 vCPUs (Intel Xeon).", "r²SCAN+rVV10 search for a direct attack in the DFT code, with the learned potential PET-MAD choosing the steps, 5 runs (81 atoms): 375 to 791 s each on 16 vCPUs (AMD EPYC, Intel Xeon).", "first guesses at the step's saddles with the learned potential PET-MAD and D3(BJ) (81 atoms): 186 s on 16 vCPUs (AMD EPYC).", "relaxations with a learned potential, and not DFT (81 atoms): 10 s on one shared H100.", "checks of the proposed structures with the learned potential PET-MAD and D3(BJ) (81 atoms): 15 s on 8 vCPUs (AMD EPYC).", "search for an intact product with the learned potential PET-MAD and D3(BJ) (81 atoms): 256 s on 16 vCPUs (AMD EPYC).", "HSE06-D3(BJ) single point, with a search for lower electronic states (81 atoms): 558 s on 16 vCPUs (Intel Xeon)."]}